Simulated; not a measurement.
{"formula": "La4AuTe3", "space_group": "Cmmm", "property": "magnetic moments under pressure", "method": {"name": "r²SCAN+rVV10, from cells of slightly less and more volume with the shape and atoms relaxed, at 0 K", "program": "dft", "known_error": "In our tests of r²SCAN on three strongly magnetic metals, the net moment's fall with pressure was within 12% of the measured one in two of them, but three times too small in YFe₂, and in 29 crystals whose d ln m/d ln V was 1 or more, another meta-GGA found no magnetic order in half, and typically differed by a factor of two in the rest."}, "notes": ["The values leave out spin–orbit coupling."], "caution": "The crystal's structure or ground state is in some doubt; see the notes after the results.", "structure": {"cell": {"a": 9.249, "b": 12.893, "c": 4.42}, "sites": [["La", "4g", 0.2685, 0, 0], ["La", "4j", 0, 0.2544, 0.5], ["Au", "2c", 0.5, 0, 0.5], ["Te", "2d", 0, 0, 0.5], ["Te", "4e", 0.25, 0.25, 0]], "relaxed_in": "r²SCAN+rVV10", "starting_structure": "a calculated one from the Alexandria database"}, "values": {"log_moment_slope_with_log_volume": 5.87, "hydrostatic_bulk_modulus_GPa": 58.2}, "ground_state": {"method": "r²SCAN+rVV10", "program": "dft", "energy_above_hull_meV_per_atom": 23, "magnetic_order": "ferromagnetic", "kind_of_order_is_decided_in_this_method": false}, "notes_on_the_results": {"notes": ["With 2% less and more volume (steps of 0.02 in ln V), and the shape and atoms relaxed, in the same magnetic order, the pressure changes by +1.22 and −1.11 GPa, which is a bulk modulus of 58.2 GPa. Each 1% of volume changes a by 0.31%, b by 0.35% and c by 0.34%.", "The integral of the spin density's size, which is 0.08 μB per atom, changes by −13.13% when squeezed and by +10.34% when stretched, so d ln m/d ln V is 5.87. The net moment changes by −0.081 and +0.063 μB per formula unit.", "The remaining notes are on the crystal's structure and ground state.", "The magnetic order is undecided, since a rougher run with opposed spins, which are slight within the atomic spheres, ended near or below parallel spins and wasn't followed up. DFT often gives a metal weak moments that the real one lacks, so this one's may not be real."]}, "run_times": {"this_property": ["r²SCAN+rVV10 relaxation in a fixed cell, 8 runs (8 atoms, 336 k-points, spin-polarised): from 27 s (2 steps) to 50 s (3 steps) on 16 vCPUs (AMD EPYC), summing to 5.0 min."]}}